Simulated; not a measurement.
{"material": "amorphous In₆₇Zr₁₇Al₁₆ oxide", "family": "amorphous oxide semiconductors", "design": {"base": "In", "second": "Zr", "second_percent": 17, "third": "Al", "third_percent": 16, "fourth": null, "fourth_percent": 0}, "nominal_atomic_percent": {"Al": 6.19, "In": 25.92, "O": 61.32, "Zr": 6.58}, "method": "One cell of this glass, which learned potentials quenched from the melt and DFT then relaxed. One cell's values scatter about the glass's. Springs kept the hot anions from pairing. So fast a quench leaves more disorder than a real glass has, and the composition may really crystallise or unmix. VASP then calculated the cells in r²SCAN+rVV10 at one k-point, without spin. A cell counts as relaxed if no force is over 0.15 eV/Å. A learned potential proposes how the ions follow a strain or a field, and directions in which it slides are pinned. That can leave one cell's modulus a fifth too high. The moduli are Voigt's averages, an upper bound. Neighbours are counted within 1.32 times the cation's usual distance to its three nearest anions, and their means are over the cations. The mean bond length averages each kind of bond's median. The formation energy is from the elements' crystals and molecules, whose runs had their own cutoff and k-meshes, with no correction. The electrons' responses are plain r²SCAN's. The spectrum is of independent electrons on a finer mesh, with the empty bands raised by HSE06's shift. Tauc's line is fitted where α is 30,000 to 200,000 per cm, and no gap is given where it ends well below the cells' lowest transitions. The index is at 633 nm, from ε∞ in a finite field, with that spectrum's dispersion.", "check_against_measurements": {"summary": "Against measurements on dense films and bulk glasses of oxides and oxynitrides, this method's mean error, and its root-mean-square error in a change, were: density 1% low and 5% (45 cases); Young's modulus 18% low and 21% (29 cases); index 1% high and 3% (34 cases); dielectric constant κ 3% low and 37% (76 cases); Tauc gap 13% low and 23% (31 cases, and 1 with no value). Over amorphous materials of all sorts, they were 1% high and 2% for 50 bond lengths, and 1% high and 13% for 53 coordination numbers. No formation energy or thermal conductivity was compared.", "properties": {"density": {"bar": "met", "least_change_taken_as_resolved": "12%"}, "Young's modulus": {"bar": "missed, with an error in a change of 21% (23% among films), against a bar of 11% and 64% for predicting no change", "least_change_taken_as_resolved": "26%"}, "refractive index": {"bar": "missed, with an error in a change of 4.1% among films, against a bar of 3.5% and 19% for predicting no change", "least_change_taken_as_resolved": "7%"}, "dielectric constant κ": {"bar": "missed, with an error in a change of 37% (45% among films), against a bar of 15% and 90% for predicting no change", "least_change_taken_as_resolved": "57%"}, "mean bond length": {"bar": "missed, with an error in a change of 2.7% among films, against a bar of 2% and 22% for predicting no change", "least_change_taken_as_resolved": "4%"}, "mean coordination number": {"bar": "missed, with an error in a change of 13% (15% among films), against a bar of 10% and 69% for predicting no change", "least_change_taken_as_resolved": "17%"}}}, "atoms_in_the_cell": {"Al": 6, "In": 26, "O": 62, "Zr": 7}, "density_g_per_cm3": 6.02, "youngs_modulus_gpa": 124.513, "mean_coordination": 5.564, "mean_bond_length_angstrom": 2.106, "formation_energy_ev_per_atom": -2.343, "bulk_modulus_gpa": 120.537, "shear_modulus_gpa": 46.886, "failures": [], "structure_from_the_learned_potential": {"cubic_cell_side_angstrom": 10.967, "positions_angstrom": {"Al": [[0.304, 2.719, 5.902], [5.587, 1.862, 9.142], [0.768, 8.53, 7.954], [3.03, 10.939, 8.097], [4.766, 0.745, 0.351], [8.966, 9.768, 3.499]], "In": [[3.436, 8.142, 7.223], [9.794, 2.16, 2.863], [10.519, 0.833, 8.461], [3.891, 1.974, 5.998], [1.181, 0.161, 0.283], [2.196, 5.211, 6.769], [1.898, 7.591, 1.675], [0.555, 7.67, 4.732], [1.078, 4.805, 3.219], [3.629, 9.922, 2.791], [9.679, 5.456, 6.305], [4.241, 4.425, 2.216], [6.975, 3.873, 0.577], [8.866, 9.146, 6.754], [2.804, 2.864, 9.378], [4.477, 6.297, 9.977], [6.759, 7.728, 1.44], [2.14, 1.903, 2.861], [1.039, 10.606, 5.292], [8.232, 1.415, 5.834], [9.454, 6.396, 1.862], [6.678, 6.642, 6.81], [5.905, 1.515, 3.483], [7.197, 4.558, 3.768], [5.864, 10.125, 5.802], [9.846, 9.034, 10.708]], "O": [[8.489, 4.538, 10.252], [10.041, 2.606, 9.453], [5.144, 7.239, 8.201], [10.778, 7.726, 9.347], [10.509, 9.472, 4.284], [3.272, 0.169, 1.081], [7.128, 10.001, 7.44], [2.604, 6.811, 10.863], [1.751, 0.946, 9.276], [8.616, 7.37, 0.144], [5.366, 0.06, 9.795], [6.054, 3.287, 2.379], [5.701, 7.943, 10.639], [3.129, 4.89, 8.763], [2.356, 3.664, 1.93], [5.065, 10.642, 3.983], [10.666, 5.7, 0.092], [0.446, 1.851, 1.362], [9.693, 3.393, 6.405], [10.18, 4.319, 2.32], [2.219, 9.417, 8.611], [7.52, 5.642, 1.972], [10.613, 5.308, 8.338], [8.037, 2.517, 4.057], [8.405, 8.332, 2.638], [4.544, 9.89, 7.558], [6.138, 0.623, 1.464], [10.486, 9.833, 7.83], [1.912, 0.023, 3.453], [7.891, 5.822, 5.212], [5.676, 7.996, 5.469], [1.911, 3.177, 6.586], [3.445, 6.521, 5.849], [0.517, 2.724, 4.128], [8.093, 10.329, 5.003], [5.218, 5.023, 0.419], [7.13, 2.072, 10.189], [6.03, 1.4, 5.667], [0.677, 5.501, 5.222], [2.901, 5.984, 2.845], [4.058, 1.624, 8.098], [2.533, 8.338, 3.611], [8.0, 5.255, 7.806], [4.478, 2.336, 10.585], [8.513, 1.327, 7.815], [1.752, 6.931, 7.947], [6.285, 3.108, 8.104], [7.749, 9.872, 10.438], [8.929, 0.193, 2.383], [10.766, 1.061, 6.213], [3.927, 2.465, 3.982], [10.077, 0.111, 10.529], [0.731, 9.172, 0.872], [5.271, 5.356, 3.895], [10.053, 7.507, 6.338], [8.726, 2.55, 1.083], [0.265, 6.83, 2.797], [1.53, 8.762, 6.214], [7.894, 7.767, 8.316], [2.621, 0.386, 6.396], [1.304, 3.88, 10.321], [4.974, 8.177, 2.464]], "Zr": [[9.094, 6.327, 9.308], [8.22, 3.255, 8.495], [8.022, 0.645, 0.495], [6.242, 9.237, 9.114], [1.225, 5.858, 9.666], [10.442, 3.58, 0.185], [4.321, 7.07, 4.091]]}}, "structure_relaxed_by_dft": {"cubic_cell_side_angstrom": 10.964, "positions_angstrom": {"Al": [[0.299, 2.711, 5.908], [5.594, 1.865, 9.123], [0.796, 8.542, 7.984], [3.045, 10.94, 8.104], [4.759, 0.755, 0.344], [8.967, 9.77, 3.496]], "In": [[3.449, 8.136, 7.202], [9.784, 2.164, 2.873], [10.53, 0.834, 8.463], [3.89, 1.981, 6.004], [1.173, 0.167, 0.282], [2.18, 5.211, 6.776], [1.893, 7.596, 1.684], [0.555, 7.67, 4.733], [1.078, 4.802, 3.222], [3.636, 9.922, 2.788], [9.667, 5.45, 6.298], [4.237, 4.424, 2.202], [6.97, 3.876, 0.569], [8.875, 9.15, 6.764], [2.799, 2.866, 9.373], [4.463, 6.295, 9.968], [6.754, 7.727, 1.432], [2.14, 1.896, 2.85], [1.049, 10.603, 5.296], [8.216, 1.412, 5.842], [9.455, 6.389, 1.854], [6.665, 6.628, 6.805], [5.907, 1.515, 3.479], [7.186, 4.556, 3.756], [5.864, 10.124, 5.798], [9.837, 9.034, 10.703]], "O": [[8.492, 4.536, 10.246], [10.047, 2.607, 9.451], [5.143, 7.226, 8.194], [10.783, 7.722, 9.349], [10.522, 9.482, 4.267], [3.263, 0.188, 1.082], [7.134, 10.002, 7.438], [2.602, 6.817, 10.869], [1.757, 0.949, 9.276], [8.609, 7.361, 0.135], [5.365, 0.071, 9.787], [6.048, 3.281, 2.368], [5.693, 7.931, 10.627], [3.121, 4.893, 8.76], [2.354, 3.66, 1.927], [5.107, 10.617, 3.953], [10.663, 5.701, 0.105], [0.44, 1.857, 1.361], [9.685, 3.384, 6.427], [10.176, 4.314, 2.33], [2.24, 9.423, 8.638], [7.515, 5.643, 1.966], [10.607, 5.309, 8.331], [8.027, 2.518, 4.068], [8.401, 8.338, 2.628], [4.555, 9.886, 7.568], [6.132, 0.631, 1.455], [10.493, 9.823, 7.851], [1.933, 0.02, 3.464], [7.87, 5.801, 5.214], [5.656, 7.996, 5.475], [1.904, 3.169, 6.594], [3.442, 6.503, 5.84], [0.517, 2.71, 4.135], [8.1, 10.332, 5.001], [5.216, 5.03, 0.41], [7.134, 2.082, 10.173], [6.021, 1.392, 5.669], [0.669, 5.493, 5.226], [2.892, 5.982, 2.839], [4.058, 1.63, 8.097], [2.536, 8.336, 3.623], [7.995, 5.259, 7.808], [4.484, 2.347, 10.572], [8.516, 1.313, 7.824], [1.763, 6.937, 7.956], [6.298, 3.094, 8.062], [7.737, 9.858, 10.452], [8.922, 0.197, 2.379], [10.763, 1.052, 6.223], [3.924, 2.451, 3.984], [10.065, 0.115, 10.526], [0.732, 9.172, 0.866], [5.261, 5.351, 3.882], [10.017, 7.503, 6.298], [8.72, 2.549, 1.086], [0.26, 6.829, 2.802], [1.522, 8.759, 6.23], [7.885, 7.771, 8.318], [2.636, 0.377, 6.398], [1.303, 3.882, 10.317], [4.957, 8.176, 2.44]], "Zr": [[9.087, 6.334, 9.304], [8.237, 3.253, 8.483], [8.015, 0.651, 0.49], [6.238, 9.227, 9.105], [1.228, 5.865, 9.674], [10.441, 3.577, 0.198], [4.315, 7.071, 4.084]]}}, "run_times": ["melt and quench on the learned potential PET-MAD-S 1.6 (with VASP's single points, to correct its pressure), 6 runs (98 to 101 atoms): 1,844 to 7,217 s each on 16 vCPUs (AMD EPYC, Intel Xeon).", "r²SCAN+rVV10 relaxation in VASP, 6 runs (98 to 101 atoms): 580 to 5,537 s each on 16 vCPUs (AMD EPYC, Intel Xeon).", "r²SCAN response to a field in VASP, 3 runs (98 to 101 atoms): 1,491 to 2,687 s each on 16 vCPUs (AMD EPYC, Intel Xeon).", "r²SCAN+rVV10 force constants in VASP, 3 runs (98 to 101 atoms): 849 to 1,146 s each on 16 vCPUs (AMD EPYC, Intel Xeon).", "r²SCAN+rVV10 elastic constants in VASP, 5 runs (98 to 101 atoms): 1,099 to 2,097 s each on 16 vCPUs (AMD EPYC, Intel Xeon).", "HSE06 levels in VASP, 3 runs (98 to 101 atoms): 183 to 305 s each on 16 vCPUs (AMD EPYC, Intel Xeon).", "r²SCAN optical spectrum in VASP, 3 runs (98 to 101 atoms): 2,051 to 2,225 s each on 16 vCPUs (AMD EPYC)."]}